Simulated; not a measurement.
{"formula": "Ag3InTiSe4", "space_group": "P-43m", "property": "infrared spectrum", "method": {"name": "r²SCAN+rVV10, from the harmonic vibrations at Γ and the Born charges, with the response to a field in r²SCAN", "program": "dft", "known_error": "In our tests of r²SCAN on 200 measured infrared and Raman lines of 41 crystals, half of the frequencies were within 1.6% and nine in ten within 7%, soft ones worst, but no intensity was compared with a measurement."}, "notes": ["By symmetry, the optical modes are A1 + E, seen in Raman spectra alone; 5T2, seen in both Raman and infrared spectra; and 2T1, seen in neither.", "Only a few kinds of bond are examined in naming a mode's motion, so it may also stretch others.", "The lines are at their harmonic, transverse frequencies. Stability away from Γ wasn't calculated. Intensities are areas, averaged over directions and for a mole of the formula as it's written. A relative one has the largest as 100, and is null where symmetry forbids the line. Only the main shares of the kinetic energy are given.", "The remaining notes are on the crystal's structure and ground state.", "r²SCAN+rVV10 puts Cu's and Ag's filled d levels too high, so such a compound's gap is typically 0.6 to 1.1 eV too narrow, and can close."], "caution": "Some of these results are doubtful; see the notes after them.", "structure": {"cell": {"a": 6.29}, "sites": [["Ag", "3c", 0, 0.5, 0.5], ["In", "1a", 0, 0, 0], ["Ti", "1b", 0.5, 0.5, 0.5], ["Se", "4e", 0.2763, 0.2763, 0.2763]], "relaxed_in": "r²SCAN+rVV10", "starting_structure": "a calculated one from the Open Quantum Materials Database"}, "values": {"infrared_active_lines": 5, "strongest_line_cm-1": 303, "its_intensity_km_per_mol": 651, "total_intensity_km_per_mol": 1079, "highest_polar_longitudinal_frequency_cm-1": 313, "lines": [{"frequency_cm-1": 26, "symmetry": "T1", "relative_intensity": null, "raman_active": false, "kinetic_energy": "Ag 75%, Se 25%"}, {"frequency_cm-1": 56, "symmetry": "T2", "relative_intensity": 7, "raman_active": true, "kinetic_energy": "In 71%, Ag 18%"}, {"frequency_cm-1": 94, "symmetry": "T2", "relative_intensity": 1, "raman_active": true, "kinetic_energy": "Ag 91%"}, {"frequency_cm-1": 113, "symmetry": "T2", "relative_intensity": 57, "raman_active": true, "kinetic_energy": "Se 52%, Ag 22%"}, {"frequency_cm-1": 145, "symmetry": "T1", "relative_intensity": null, "raman_active": false, "kinetic_energy": "Se 75%, Ag 25%"}, {"frequency_cm-1": 158, "symmetry": "E", "relative_intensity": null, "raman_active": true, "kinetic_energy": "Se 100%"}, {"frequency_cm-1": 167, "symmetry": "T2", "relative_intensity": 0, "raman_active": true, "kinetic_energy": "Se 70%, Ag 28%"}, {"frequency_cm-1": 211, "symmetry": "A1", "relative_intensity": null, "raman_active": true, "kinetic_energy": "Se 100%"}, {"frequency_cm-1": 303, "symmetry": "T2", "relative_intensity": 100, "raman_active": true, "kinetic_energy": "Ti 77%, Se 22%", "motion": "stretches Ti–Se"}]}, "ground_state": {"method": "r²SCAN+rVV10", "program": "dft", "energy_above_hull_meV_per_atom": 162, "magnetic_order": "none"}, "notes_on_the_results": {"notes": ["The Born charges, as means over directions and each element's atoms, are 0.59 for Ag, 2.41 for In, 2.00 for Ti and −1.55 for Se. A line's dipole needn't follow from the mean Born charges, since their principal values run from −3.57 to −0.54 for Se. A flat surface's strongest phonon polariton, at which the permittivity is −1, lies at 312 cm⁻¹.", "The stiffness against its softest strain is too small, or too uncertain, to tell whether the structure is mechanically stable."]}, "run_times": {"this_property": ["r²SCAN+rVV10 finite-difference Γ-point phonons with their ground state (9 atoms, 54 k-points): 34 s on 16 vCPUs (Intel Xeon).", "r²SCAN DFPT permittivity and Born charges with their ground state (9 atoms, 54 k-points, further k-points of its own for the field's response): 51 s on 4 vCPUs (Intel Xeon).", "Together these used 12 vCPU-minutes."]}}